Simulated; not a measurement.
{"what": "The passage of one Cd atom through monolayer 1H-WS₂ with one W vacancy.", "series": ["Metals through monolayer 1H-WS₂ with one W vacancy (the metal changes)", "Cd through openings in monolayer 1H-WS₂ (the opening changes)", "Cd through sheets with one metal vacancy (the sheet changes)"], "method": "Plane-wave PAW DFT in our DFT code, with a smooth cutoff about 390 eV, Gaussian smearing of 0.01 eV, a dipole correction and a search for lower electronic states at each minimum and top. Structures, and every value that names no other method, are from r²SCAN+rVV10 on Γ alone, at its own lattice constant. The values of HSE06+rVV10, rev-vdW-DF2, RPBE are single points at those structures, and not their own minima or saddles. HSE06's rVV10 has our DFT code's own fitted damping. RPBE has no dispersion. Each value under energies includes the change that r²SCAN+rVV10 gave on a Γ-centred 3×3 k-mesh. The periodic cell is neutral, with one guest, and the sheet free-standing, with no substrate, metal film or field. Energies are static, with no zero-point or thermal terms, and with collinear spin and no spin–orbit coupling.", "search": "The learned potential PET-MAD-S 1.6 proposed the structures: it dropped the atom on up to ten spots of each face (or of one, where they're alike) and put it at 16 random places in the sheet, all within 2.4 Å of the defect's middle. The minima and tops given here were then relaxed in r²SCAN+rVV10, with every atom free and the cell fixed, the tops by a climbing elastic band. The atom was also dropped into the widest channel in r²SCAN+rVV10 itself. The path is the lowest over all those hops, which may be joined through copies by symmetry. Hops that looked far lower than the highest weren't climbed. No path was tried on which the atom stays behind in place of one of the sheet's, so a lower route may exist.", "lab_check": "The barriers are unchecked, as we found no measured one for a metal's passage through a known opening. Against related measurements, mostly on supported sheets or bulk crystals, r²SCAN+rVV10 missed two of our marks. Taking a top under the free atom's energy plus 0.3 eV as passable, it gave 4 of 5 reported outcomes (3 of them inferred with DFT's help), but not the only one that was blocked, Au at bilayer silica. For K on graphene it gave a binding 46% (0.46 eV) stronger, and a height just over 7% lower, than those on graphite, against marks of 25% and 7%. It met our marks on 6 bond lengths in graphene's holes (1.2% off on average; 4 are EXAFS fits of N-doped carbon powders) and on adatoms' sites and magnetism (5 of 6 right, but not Co's site).", "known_errors": "The search can miss a lower path or minimum. A second one, with other random starts and twice the effort, moved 5 of 58 random cases' barriers by over 0.1 eV: one down by 0.4 eV (53%), and four up by 8 to 14%. Another learned potential led DFT to a barrier over 0.1 eV lower in 2 of 27 (by 4 to 5%), and to such a deeper minimum in 1 of 28 (by 7% of its binding). Cells about twice as large moved 10 barriers by 0.05 eV on average (1.5% of their mean, but 45% of the smallest), and their binding energies by up to 7%, though the cases that depend most on the k-mesh weren't among them. In 4 cases VASP, on the same structures, differed by up to 0.02 eV in the barrier (at most 8%) and up to 0.13 eV in the binding energy (29% of that one).", "definitions": "A minimum counts if the guest has pulled none of the sheet's atoms from its place and lies within 3.2 Å of the defect's axis, or else only where no other was found. A landing is the lowest such one that an atom dropped from that side relaxed into, which can lie within the sheet, or at which the proposed paths stopped at over 2.1 Å from the middle on that side, if the way from there has the same top. A barrier is the path's top over that landing, so it leaves out the energy to get away again afterwards. The binding energy is the free atom's and the empty sheet's, less that of the deepest minimum that counts, which needn't lie on the path. A height is over the sheet's middle plane, as that lies about the atom. The solid metal is hcp Cd.", "empty_sheet": {"cell": "W26S54", "unstrained_lattice_constant_A": 3.17, "faces_are_alike": true, "widest_straight_channel_radius_to_the_nuclei_A": 1.91, "cell_moment_muB": {"r²SCAN+rVV10": 0.0, "HSE06+rVV10": 0.0, "rev-vdW-DF2": 0.0, "RPBE": 0.0}, "highest_filled_and_lowest_empty_level_from_the_upper_vacuum_eV": {"r²SCAN+rVV10": [-5.85, -5.22], "HSE06+rVV10": [-6.18, -5.13]}, "about": "This is the lowest form that was found from starts near the plain cut. One whose atoms have hopped to other sites could be lower.", "largest_move_as_the_opening_relaxed_A": 0.09}, "free_atom_moment_muB": {"r²SCAN+rVV10": 0.0, "HSE06+rVV10": 0.0, "rev-vdW-DF2": 0.0, "RPBE": 0.0}, "outcome": "From above the atom relaxes as far as it does from below, so no barrier was found on the way in. What holds it back is the depth of its minimum. In r²SCAN+rVV10 the opening holds the atom 2.3 eV more tightly than the perfect sheet does, so getting away costs more than passing.", "energies": {"barrier_from_above_eV": {"r²SCAN+rVV10": 0.0}, "binding_energy_eV": {"r²SCAN+rVV10": 2.49, "HSE06+rVV10": 2.88, "rev-vdW-DF2": 1.61, "RPBE": 0.81}, "deepest_minimum_over_the_solid_metal_eV": {"r²SCAN+rVV10": -1.16}, "deepest_minimum_over_an_adatom_on_the_perfect_sheet_eV": {"r²SCAN+rVV10": -2.27, "HSE06+rVV10": -2.65, "rev-vdW-DF2": -1.45, "RPBE": -0.96}}, "agreement": {"binding_energy": "The 4 functionals span 2.07 eV (83% of r²SCAN+rVV10's value), and agree on the sign."}, "landing_from_above": {"height_A": 0.0, "nearest_neighbours_A": {"S": [2.61, 2.61, 2.61, 2.61, 2.61, 2.61], "W": [3.26, 3.26, 3.26, 3.26, 3.26, 3.26]}, "guest_hirshfeld_moment_muB": 0.06, "guest_bader_charge_e": 0.92, "largest_move_of_a_sheet_atom_A": 0.15, "cell_moment_muB": {"r²SCAN+rVV10": 2.0, "HSE06+rVV10": 2.0, "rev-vdW-DF2": 2.0, "RPBE": 2.0}, "highest_filled_and_lowest_empty_level_from_the_upper_vacuum_eV": {"r²SCAN+rVV10": [-5.5, -5.19], "HSE06+rVV10": [-5.71, -5.17]}}, "structures": {"about": "Cartesian positions in Å, from r²SCAN+rVV10, of the guest and of 24 of the sheet's atoms about its way.", "cell": [[14.265, 8.236, 0.0], [-14.265, 8.236, 0.0], [0.0, 0.0, 17.0]], "empty": ["W 3.18 -0.07 0.00", "S 4.80 -0.94 -1.56", "S -3.12 1.80 1.54", "S -3.12 1.80 -1.54", "S 1.66 -0.96 1.56", "S 1.66 -0.96 -1.56", "W -1.53 2.79 0.00", "S 0.00 1.92 1.56", "S 0.00 1.91 -1.56", "W 1.53 2.79 0.00", "S 3.12 1.80 1.54", "S 3.12 1.80 -1.54", "S 1.59 4.62 -1.56", "W -1.65 -2.72 0.00", "S 0.00 -3.61 1.54", "S 0.00 -3.61 -1.54", "W 1.65 -2.72 0.00", "S 3.21 -3.69 1.56", "S 3.21 -3.69 -1.56", "S -3.21 -3.69 1.56", "S -4.80 -0.94 1.56", "W -3.18 -0.07 0.00", "S -1.66 -0.96 1.56", "S -1.66 -0.96 -1.56"], "landing_from_above": ["Cd 0.00 0.00 0.00", "W 3.26 -0.06 0.00", "S 4.83 -0.95 -1.57", "S -3.14 1.81 1.54", "S -3.14 1.81 -1.54", "S 1.78 -1.03 1.61", "S 1.78 -1.03 -1.61", "W -1.58 2.85 0.00", "S 0.00 2.05 1.61", "S 0.00 2.05 -1.61", "W 1.58 2.85 0.00", "S 3.14 1.81 1.54", "S 3.14 1.81 -1.54", "S 1.60 4.66 -1.57", "W -1.68 -2.79 0.00", "S 0.00 -3.63 1.54", "S 0.00 -3.63 -1.54", "W 1.68 -2.79 0.00", "S 3.24 -3.71 1.57", "S 3.24 -3.71 -1.57", "S -3.24 -3.71 1.57", "S -4.83 -0.95 1.57", "W -3.26 -0.06 0.00", "S -1.78 -1.03 1.61", "S -1.78 -1.03 -1.61"]}, "run_times": ["relaxation with r²SCAN+rVV10 in our DFT code (3 atoms): 5 s on 8 vCPUs (AMD EPYC).", "starting structures, relaxed by the learned potential PET-MAD-S 1.6 (80 atoms): 46 s on 4 vCPUs (AMD EPYC).", "r²SCAN+rVV10 relaxations in our DFT code, with searches for lower electronic states, 25 runs (80 to 81 atoms): 65 to 389 s each on 16 vCPUs (AMD EPYC).", "a search for resting places and paths, by the learned potential PET-MAD-S 1.6 (81 atoms): 155 s on 8 vCPUs (AMD EPYC).", "single points in our DFT code, with searches for lower electronic states, by r²SCAN+rVV10, rev-vdW-DF2, RPBE, 3 runs (1 to 81 atoms): 16 to 527 s each on 16 vCPUs (AMD EPYC).", "HSE06+rVV10 single point in our DFT code, started from r²SCAN+rVV10's, with searches for lower electronic states, 2 runs (80 to 81 atoms): 29 to 63 s each on one H200.", "HSE06+rVV10 single point in our DFT code, started from r²SCAN+rVV10's, with searches for lower electronic states (1 atoms): 13 s on one H100.", "r²SCAN+rVV10 relaxation of the solid metal in our DFT code (2 atoms): 7 s on 8 vCPUs (AMD EPYC)."]}